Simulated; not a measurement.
{"formula": "CaMg2F6", "space_group": "C2/m", "property": "surface energy and band edges", "of": {"face": "(2 0 -1)", "termination": "F, with Mg at 0.43 Å beneath it as cut"}, "method": {"name": "r²SCAN on a slab, with HSE06 for the band edges that are marked so", "program": "dft", "known_error": "In our tests on ten faces, ionisation energies were on average 0.4 eV off in HSE06 and 0.8 in r²SCAN, and up to 1.1 and 1.7 too low (MgO), and seven faces' affinities 0.3 and 0.4 eV off on average, and up to 0.9 and 1.2; the surface energy is untested."}, "notes": ["The band edges are the crystal's own, and leave out the face's states in the gap.", "The cut breaks 8.2 Mg–F (1.95 Å) bonds per nm², for the two new faces together.", "The slab is bare and stoichiometric. A learned potential (PET-OMat) chose its cut and starting positions, from which r²SCAN relaxed it, with its middle held. A reconstruction may have been missed.", "The remaining notes are on the crystal's structure and ground state.", "The gap of a halide in r²SCAN is typically 25 to 35% too narrow, by our tests."], "caution": "Some of these results are doubtful; see the notes after them.", "values": {"surface_energy_J_per_m2": 0.6, "ionisation_energy_eV": 9.17, "electron_affinity_eV": 1.21, "ionisation_energy_hse06_eV": 10.28, "electron_affinity_hse06_eV": 0.94, "gap_at_face_eV": 7.46, "filled_surface_states_above_valence_top_eV": 0.5, "tensile_surface_stress_averaged_over_directions_N_per_m": 0.3, "outer_atoms_move_out_from_slab_middle_A": {"F": -0.02}}, "structure": {"cell": {"a": 9.929, "b": 3.816, "c": 7.023, "beta": 118.04}, "sites": [["Ca", "2a", 0, 0, 0], ["Mg", "4i", 0.1732, 0, 0.5976], ["F", "4i", 0.0158, 0, 0.69], ["F", "4i", 0.2926, 0, 0.4208], ["F", "4i", 0.3482, 0, 0.8833]], "relaxed_in": "r²SCAN", "starting_structure": "a calculated one from the Alexandria database", "slab": {"atoms": 45, "thickness_A": 24.0, "surface_cell": {"a": 3.82, "b": 6.7, "gamma": 73.4}}}, "ground_state": {"method": "r²SCAN", "program": "dft", "energy_above_hull_meV_per_atom": 41, "magnetic_order": "none"}, "notes_on_the_results": {"notes": ["The gap is wider than any in our tests, so the band edges may be off by more than in those."]}, "run_times": {"this_property": ["The learned potential PET-OMat, first guess at the structure, which DFT may not use (9 atoms): 6 s on 4 vCPUs (AMD EPYC).", "The learned potential PET-OMat, screening and relaxations of candidate slabs, 3 runs (at most 128 atoms): from 38 s (1 face) to 3.8 min (13 faces) on 16 vCPUs, summing to 5.2 min.", "r²SCAN relaxation in a fixed cell (27 atoms, 12 k-points, cell with vacuum, 5 steps): 25 s on 4 vCPUs (AMD EPYC).", "r²SCAN single point, 4 runs: from 5 s (9 atoms, 108 k-points) to 28 s (27 atoms, 12 k-points, cell with vacuum) on 4 vCPUs, summing to 54 s.", "r²SCAN relaxation in a fixed cell, 5 runs (cell with vacuum): from 18 s (27 atoms, 15 k-points, 6 steps) to 37 s (81 atoms, 6 k-points, 6 steps) on 16 vCPUs (Intel Xeon), summing to 2.5 min.", "r²SCAN single point, 4 runs (cell with vacuum): from 24 s (45 atoms, 12 k-points) to 33 s (81 atoms, 9 k-points) on 16 vCPUs (Intel Xeon), summing to 1.9 min.", "r²SCAN single point, 4 runs (cell with vacuum): from 23 s (27 atoms, 6 k-points) to 53 s (54 atoms, 4 k-points) on 4 vCPUs (Intel Xeon), summing to 2.5 min.", "r²SCAN single point with band energies, 3 runs (cell with vacuum): from 53 s (45 atoms, 12 k-points, bands at 29 k-points) to 61 s (81 atoms, 9 k-points, bands at 17 k-points) on 16 vCPUs (Intel Xeon), summing to 2.8 min.", "r²SCAN single point with band energies, 2 runs (9 atoms, bands at 1 k-point): 6 s (50 k-points) and 8 s (81 k-points) on 4 vCPUs (Intel Xeon).", "HSE06 single point with band energies (9 atoms, 50 k-points, bands at 3 k-points): 7 s on 16 vCPUs (AMD EPYC 9R45).", "HSE06 single point, 3 runs (cell with vacuum): from 45 s (27 atoms, 6 k-points) to 55 s (27 atoms, 8 k-points) on 16 vCPUs (Intel Xeon), summing to 2.5 min.", "Together these used 4.3 vCPU-hours.", "These runs were for 3 cuts of its faces together."]}}